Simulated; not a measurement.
{"formula": "Na4ZnCr3O8", "space_group": "R-3m", "property": "band gap", "method": {"name": "HSE06, without phonons or spin–orbit coupling", "program": "dft", "known_error": "In our tests on 44 magnetic insulators of 3d metals, HSE06 missed the measured gap, mostly an edge of absorption, by 0.7 eV on average, and was usually too wide."}, "notes": ["Whether the gap is direct is left open, since the calculated cell is nearly 4 copies of a smaller one, whose bands it folds together.", "HSE06 can hold up moments and open a false gap in a compound that is really a metal, as many with one d electron or a mixed valence are.", "The remaining notes are on the crystal's structure and ground state.", "r²SCAN+U can choose the wrong magnetic order, or give one to a crystal that really has none."], "caution": "The crystal's structure or ground state is in some doubt; see the notes after the results.", "structure": {"cell": {"a": 5.99, "c": 15.813}, "sites": [["Na", "3a", 0, 0, 0], ["Na", "9e", 0.5, 0, 0], ["Zn", "3b", 0, 0, 0.5], ["Cr", "9d", 0.5, 0, 0.5], ["O", "6c", 0, 0, 0.2334], ["O", "18h", 0.1584, 0.8416, 0.1007]], "relaxed_in": "r²SCAN+U (U = 1 eV on Cr)", "starting_structure": "a calculated one from the Alexandria database"}, "values": {"band_gap_eV": 0.6, "gap_type": null, "least_direct_gap_eV": null, "sizes_of_the_largest_moments_within_atomic_spheres_μB": {"Cr": 2.45}}, "ground_state": {"method": "r²SCAN+U", "program": "dft", "energy_above_hull_meV_per_atom": 37, "band_gap_eV": 0.0, "magnetic_order": "ferromagnetic"}, "notes_on_the_results": {"notes": ["The structure was relaxed as a metal's, since r²SCAN+U leaves it no gap.", "The remaining notes are on the crystal's structure and ground state.", "The crystal's relaxation began in space group C2/m with 16 atoms in the primitive cell, and ended within 0.03 Å of the higher symmetry of space group R-3m.", "The ground state's Fermi level lies about 0.2 eV below a gap of about 2.6 eV, with 1 hole between them for every 16 atoms.", "The crystal comes out as a metal with its U, which suits insulators: a U favours moments, and an order of charges or orbitals that would open a gap can be missed."]}, "run_times": {"this_property": ["HSE06 single point with band energies, 3 runs (16 atoms, 108 k-points, spin-polarised): from 75 s (bands at 5 k-points) to 2.0 min (bands at 12 k-points) on 16 vCPUs (AMD EPYC), summing to 4.6 min.", "PBEsol+U single point, 6 runs (16 atoms, 16 k-points, spin-polarised): 5 to 7 s each on 4 vCPUs (Intel Xeon), summing to 36 s.", "PBEsol+U search for the lowest filling of the orbitals (16 atoms, 16 k-points, spin-polarised, light settings): 40 s on 4 vCPUs (Intel Xeon).", "Together these used 79 vCPU-minutes."]}}